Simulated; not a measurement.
{"formula": "Na3Bi2ScTe6", "space_group": "C2/m", "property": "orbital make-up of the electronic states", "method": {"name": "r²SCAN+rVV10, with Löwdin's projections of the states", "program": "our DFT code", "known_error": "In our tests on 61 crystals, our DFT code and VASP agreed within 0.05 eV on a centre and 1 point on a share nine times in ten, but another choice of orbitals often changes a share by 10 to 60% of itself, and typically moves a centre by 0.1 eV, or by 0.3 for an early metal's d and 0.7 for a metal's p."}, "notes": ["Our DFT code projects the states on free atoms' orbitals, made orthogonal by Löwdin's method, and our own script averages over energy, so counts and shares are approximate.", "A shell's centre is the mean energy of the middle 80% of its filled states, over all its element's atoms, and its marks are the means around their 10% and 90% points. Its count includes its share of the bonds, so a formally empty shell has one too.", "Energies are from the valence-band top, and states are counted down to −17 eV. A shell may have gaps between its marks, so its centre is a mean and needn't be a level. Weight in a distant band can pull a mark far out, and the centre too.", "The shares of the highest filled and the lowest empty state are means over any states that are degenerate with them. Those within 0.3 eV can differ, since a flatter band nearby can outweigh that state.", "The rest of the states lies in shells that aren't named, such as most elements' outer s, or in no orbital, as between the atoms. Most metals' empty p shells aren't projected on, so their neighbours' counts and shares take in part of that weight.", "The d shell of Sc is wide enough to take in part of the neighbours' states, so its weight in the filled states can be too high.", "These states are calculated without spin–orbit coupling, which would split Bi 6p and Te 5p.", "The remaining notes are on the crystal's structure and ground state.", "Without spin–orbit coupling, the gap in r²SCAN+rVV10 of a compound of Pb, Bi or Po can be far wider than the real one, as it is in PbTe and Bi₂Te₃.", "With spin–orbit coupling a gap in r²SCAN+rVV10 is usually too narrow, so it needn't be nearer the real one than the gap without."], "structure": {"cell": {"a": 7.608, "b": 13.184, "c": 7.854, "beta": 108.87}, "sites": [["Na", "2a", 0, 0, 0], ["Na", "4g", 0, 0.3228, 0], ["Bi", "4h", 0, 0.1649, 0.5], ["Sc", "2d", 0, 0.5, 0.5], ["Te", "4i", 0.2619, 0, 0.7353], ["Te", "8j", 0.2355, 0.3414, 0.732]], "relaxed_in": "r²SCAN+rVV10", "starting_structure": "a calculated one from the Alexandria database"}, "values": {"filled_shells": {"Bi 6s": {"electrons_per_atom": 2.0, "centre_eV": -10.46, "lower_mark_eV": -12.4, "upper_mark_eV": -4.1}, "Bi 6p": {"electrons_per_atom": 2.5, "centre_eV": null, "lower_mark_eV": null, "upper_mark_eV": -1.7}, "Sc 3d": {"electrons_per_atom": 1.6, "centre_eV": -1.83, "lower_mark_eV": null, "upper_mark_eV": -0.8}, "Te 5s": {"electrons_per_atom": 1.8, "centre_eV": -10.29, "lower_mark_eV": -11.5, "upper_mark_eV": -8.3}, "Te 5p": {"electrons_per_atom": 4.7, "centre_eV": -1.81, "lower_mark_eV": -3.6, "upper_mark_eV": -0.6}}, "shares_within_0.3_eV_of_the_valence_band_top_percent": {"Te 5p": 86, "Bi 6s": 8, "Sc 3d": 2, "Bi 6p": 1, "the rest": 2}, "shares_within_0.3_eV_of_the_conduction_band_bottom_percent": {"Sc 3d": 52, "Bi 6p": 30, "Te 5p": 8, "Te 5s": 2, "the rest": 7}, "shares_of_the_highest_filled_state_percent": {"Te 5p": 88, "Bi 6s": 11, "the rest": 1}, "shares_of_the_lowest_empty_state_percent": {"Bi 6p": 44, "Sc 3d": 35, "Te 5p": 8, "Te 5s": 4, "the rest": 8}}, "ground_state": {"method": "r²SCAN+rVV10", "program": "our DFT code", "energy_above_hull_meV_per_atom": 6, "magnetic_order": "none"}, "notes_on_the_results": {"notes": ["Part of Bi 6p lies far down, among the s bands, which pull its lower mark down to −9.0 eV, and can pull its centre too, which comes out at −3.56 eV, so neither is given as a value.", "Part of Sc 3d lies far down, among the s bands, which pull its lower mark down to −6.4 eV, so that isn't given as a value."]}, "run_times": {"this_property": ["Our DFT code, r²SCAN+rVV10 single point with density of states (12 atoms, 4×4×4 k-mesh, 648-point k-mesh for the density of states): 24 s on 16 vCPUs (AMD EPYC)."]}}